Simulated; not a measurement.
{"formula": "MgSnO3", "space_group": "R3c", "property": "point defect", "of": {"defect": "Li on Mg's site"}, "method": {"name": "r²SCAN supercell at one k-point, searched from several starting structures in PBEsol, corrected for its size, and set against HSE06's band edges", "program": "VASP 6.6.1, with our DFT code for the band edges and the permittivity, and pydefect 0.10.1 for the correction", "known_error": "Twenty-four acceptors' levels were 0.26 eV from measured ones on average, and mostly too deep, and localised holes were up to 0.8 eV too deep; formation energies were 0.5 eV off for Schottky and Frenkel pairs, nearly all in halides, and a like calculation of neutral oxygen vacancies was 0.8 eV off."}, "notes": ["Charges from +1 to −1 were calculated, in a supercell of 80 atoms whose images lie 10.5 Å apart. There, at one mean-value k-point, away from Γ, VASP relaxed eight defect structures with PBEsol, and then, with r²SCAN, the best at each charge that the defect held. A relaxation stops, often at its first step in the second functional, once it is predicted to gain under 4 meV more in the first or 8 meV in the second, and that gain is counted. One that runs out of steps may have up to 50 meV left. The size correction (after Kumagai and Oba) uses a static permittivity of 9.7 to 12.4 by axis.", "The remaining notes are on the crystal's structure and ground state.", "The gap in r²SCAN is typically 20 to 30% too narrow, by our tests."], "caution": "Some of these results are doubtful; see the notes after them.", "values": {"host_band_gap_eV": 4.14, "stable_charges": [0, -1], "further_charges_may_be_stable": true, "transition_levels": [{"charges": "0/-1", "above_valence_band_eV": 1.42, "below_conduction_band_eV": 2.72, "kind": "hole localised at the defect"}], "formation_energy_with_fermi_level_at_valence_band_top_eV": {"+1": 2.73, "0": 1.91, "-1": 3.33}, "formation_energy_with_fermi_level_in_mid_gap_eV": 1.26, "growth_for_these_energies": {"favours_the_defect": "most", "chemical_potentials_from_elements_at_0_K_eV": {"Li": -2.83, "Mg": -4.88}, "in_equilibrium_with": ["the phases into which the crystal would decompose, in its place", "O₂ gas at 1000 K and 1 bar", "solid SnO₂ from the Materials Project", "solid Li₂SnO₃"]}, "unpaired_electrons": {"0": 1, "-1": 0}, "capture_of_a_carrier": {"charge_before": 0, "captures": "electron", "zero_phonon_line_eV": 2.72, "relaxation_energy_eV": 1.13, "mean_phonon_energy_meV": 54, "huang_rhys_factor": 20.8, "classical_barrier_to_nonradiative_capture_eV": 0.56, "emission_peak_if_radiative_eV": 1.59, "emission_width_at_300_K_eV": 0.66}}, "structure": {"cell": {"a": 5.238, "c": 14.04}, "sites": [["Mg", "6a", 0, 0, 0], ["Sn", "6a", 0, 0, 0.2091], ["O", "18b", 0.0355, 0.3635, 0.2741]], "relaxed_in": "r²SCAN", "starting_structure": "a calculated one from the Alexandria database"}, "ground_state": {"method": "r²SCAN", "program": "our DFT code", "energy_above_hull_meV_per_atom": 6, "magnetic_order": "none"}, "notes_on_the_results": {"notes": ["Aligned by the mean electrostatic potential, HSE06's valence-band top lies 0.81 eV below r²SCAN's, and its conduction-band bottom 0.13 eV above r²SCAN's, whose gap is 3.20 eV with the supercell's settings. These values leave out spin–orbit coupling, which hardly changes the ground state's gap. Unless it is said below, a deep level stays put while those edges move, so its depth changes by that edge's shift.", "At the level (0/−1) the hole is localised on a single O (one with 1 Li, 1 Mg and 2 Sn neighbours). Its energy is taken from the orbital that it empties, in the distorted cell with that orbital filled, since r²SCAN would spread it out, and moves with the valence-band top from r²SCAN to HSE06. It isn't known whether the defect can turn positive, since no starting structure put a second hole into the first one's distortion.", "At a charge of −1, it has 6 O at 2.02 to 2.32 Å, where Mg had 6 O at 2.04 to 2.18 Å. At a charge of 0 the defect has the localised hole. 77% of its orbital is on one O, with 8% on another O nearby. The first O's bond to Mg, of 1.99 Å, lengthens by 0.04 Å, its 2 bonds to Sn, of 2.01 to 2.08 Å, lengthen by 0.12 Å, and its bond to Li, of 2.31 Å, lengthens by 0.36 Å. The O moves 0.21 Å relative to those neighbours.", "These energies put the crystal 6 meV per atom above its competing phases of other formulas, which is within the functional's error, so it is taken as level with them, which narrows the chemical potentials' range or fixes them.", "At a charge of 0 the defect can capture an electron from the conduction-band bottom, which frees 2.72 eV. The atoms then move, by 2.4 amu^½ Å in mass-weighted distance, and give 1.13 eV to phonons, so the emission peaks at 1.59 eV. Of that relaxation, 0.32 eV is the correction for the cell's size, mostly for the ions' polarisation beyond it. The motion and its forces are only those within the cell. By the forces that set off that motion, the phonons' mean energy is 54 meV, and so the Huang–Rhys factor is 21. That makes the band 0.58 eV wide at half its height in the cold, and 0.66 eV at 300 K. The two states' parabolas cross 0.56 eV up, which is the classical barrier to capture without light. Any error in HSE06's gap passes into these energies. Stiff modes rule the phonons' mean energy, so the Huang–Rhys factor is a lower bound. In our tests in GaN, this method's emission peaks were 0.15 to 0.9 eV too low.", "By this method a hole also traps itself in the perfect crystal, by 0.67 eV, so no more than the rest of its depth binds it to the defect.", "O₂ is taken as no richer than at 1000 K and 1 bar, and all else is at 0 K. With the Fermi level less than 0.81 eV below the conduction-band bottom its energy is below zero, so it would form until it had pushed the Fermi level back.", "Only the nearest neighbours are listed, so longer bonds may be left out. HSE06 often makes so wide a gap too narrow, by a few tenths of an eV or, in the widest, by over 2 eV, so levels may lie further from one edge or both than is given, and one just inside the true gap may be missed. The edges' error also passes into the formation energies of charged states, and of those with a shallow or localised carrier."]}, "run_times": {"this_property": ["Our DFT code, r²SCAN single point (10 atoms, 108 k-points): 7 s on 4 vCPUs (AMD EPYC).", "Our DFT code, HSE06 single point with band energies (10 atoms, 4×4×4 k-mesh, bands at 2 k-points): 19 s on 16 vCPUs (AMD EPYC).", "Our DFT code, r²SCAN single point with band energies (10 atoms, 196 k-points, bands at 4 k-points): 9 s on 4 vCPUs (AMD EPYC).", "Our DFT code, r²SCAN DFPT Γ-point phonons, permittivity and Born charges with their ground state (10 atoms, 108 k-points, further k-points of its own for the field's response): 22 s on 16 vCPUs (AMD EPYC).", "pydefect, finite-size charge corrections, 14 runs: 2 to 3 s each on 4 vCPUs (Intel Xeon), summing to 31 s.", "Its runs, timed or not, include those on the perfect crystal, and any on an element, but not those behind its hull of competing phases."]}}